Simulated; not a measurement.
{"formula": "MgSeO3", "space_group": "Pnma", "property": "point defect", "of": {"defect": "Fe on Mg's site"}, "method": {"name": "HSE06 supercell at one k-point, with the atoms held where r²SCAN left them after a search in PBEsol, and corrected for its size", "program": "VASP 6.6.1, with our DFT code for the band gap and the permittivities, and pydefect 0.10.1 for the correction", "known_error": "Twelve levels of V to Ni in five semiconductors, none an oxide or halide, lay 0.2 eV too near the valence band on average and up to 0.75."}, "notes": ["Charges from +4 to −4 were calculated, in a supercell of 80 atoms whose images lie 10.0 Å apart. There, at one mean-value k-point, away from Γ, VASP relaxed 50 defect structures with PBEsol, and then, with r²SCAN, the best at each charge that the defect held. A relaxation stops, often at its first step in the second functional, once it is predicted to gain under 4 meV more in the first or 8 meV in the second, and that gain is counted. One that runs out of steps may have up to 50 meV left. The size correction (after Kumagai and Oba) uses a static permittivity of 7.2 to 10.6 by axis.", "Where Fe has a partly filled d or f shell, its levels are less sure, since its structures and spins come from semilocal functionals, and a hybrid too can misplace such a shell.", "An electron that might trap itself beside it wasn't sought. Only the nearest neighbours are listed, so longer bonds may be left out.", "The remaining notes are on the crystal's structure and ground state.", "A real form can lie above another if it is made at high pressure or temperature. DFT can also misrank two forms, as r²SCAN puts rutile above anatase, and hcp Co above bcc.", "The gap in r²SCAN is typically 20 to 30% too narrow, by our tests."], "caution": "Some of these results are doubtful; see the notes after them.", "structure": {"cell": {"a": 5.933, "b": 7.663, "c": 5.004}, "sites": [["Mg", "4a", 0, 0, 0], ["Se", "4c", 0.0224, 0.25, 0.4819], ["O", "4c", 0.0691, 0.25, 0.8208], ["O", "8d", 0.1825, 0.0787, 0.3619]], "relaxed_in": "r²SCAN", "starting_structure": "a calculated one from the Materials Project"}, "values": {"host_band_gap_eV": 5.61, "stable_charges": [1, 0, -4], "transition_levels": [{"charges": "+1/0", "above_valence_band_eV": 1.46, "below_conduction_band_eV": 4.16}, {"charges": "0/-4", "above_valence_band_eV": 4.52, "below_conduction_band_eV": 1.09}]}, "ground_state": {"method": "r²SCAN", "program": "our DFT code", "energy_above_hull_meV_per_atom": 37, "magnetic_order": "none"}, "notes_on_the_results": {"notes": ["VASP then ran HSE06 on seven of the defect's structures and on the perfect cell, with the atoms held. Those are the states that were stable in r²SCAN or might become so, with any other spin that lay lowest in PBEsol but that neither of the two could hold, and the hybrid hasn't tested any other charge. The valence-band top is the perfect cell's highest level, moved by r²SCAN's step from its k-point to the true top, and the gap of 5.6 eV is HSE06's by our DFT code.", "As the Fermi level rises through the gap, the defect's charge goes from +1 to 0, then −4. (+1/0) lies 1.46 eV above the valence-band top and 4.16 eV below the conduction-band bottom. (0/−4) lies 4.52 eV above the valence-band top and 1.09 eV below the conduction-band bottom. It takes more than one electron at once (negative U), and there the charge −1 lies 0.52 eV higher, −2 lies 1.30 eV higher and −3 lies 1.04 eV higher.", "Counting from the valence-band top, the study from r²SCAN's energies, in the same gap, has (+1/0) at 1.88 eV; (0/−4) at 4.38 eV.", "At a charge of 0, with four unpaired electrons and 95% of the atoms' spin on one Fe, it has 6 O at 2.09 to 2.25 Å, where Mg had 6 O at 2.09 to 2.19 Å. At a charge of +1, with five unpaired electrons and 87% of the atoms' spin on one Fe, it has 6 O at 2.01 to 2.12 Å, where Mg had 6 O at 2.09 to 2.19 Å. At a charge of −4, with four unpaired electrons and 93% of the atoms' spin on one Fe, it has 6 O at 1.98 to 2.33 Å, where Mg had 6 O at 2.09 to 2.19 Å, and one O atom has moved 1.2 Å off its site.", "In HSE06 some of the charge is in a band at a charge of +4, so that state is left out.", "At a charge of −4, HSE06 leaves a force of 0.8 eV/Å, net of any in the perfect cell, on an atom, so that state might gain up to some tenths of an eV by relaxing.", "In the study in r²SCAN, the last electron at a charge of −4 is bound hardly more deeply, if at all, than one that traps itself in the perfect crystal, which gains 1.50 eV with its self-interaction avoided. So it may belong or pass to the host, and that charge may not be stable. HSE06 often makes so wide a gap too narrow, by a few tenths of an eV or, in the widest, by over 2 eV, so levels may lie further from one edge or both than is given, and one just inside the true gap may be missed.", "The remaining notes are on the crystal's structure and ground state.", "The crystal lies 37 meV per atom above another structure of this formula, one built by analogy with a form of NiSeO₃, in space group C2/c."]}, "run_times": {"this_property": ["Our DFT code, r²SCAN single point (20 atoms, 54 k-points): 10 s on 4 vCPUs (AMD EPYC).", "Our DFT code, HSE06 single point with band energies (20 atoms, 24 k-points, bands at 2 k-points): 53 s on 16 vCPUs (AMD EPYC).", "Our DFT code, r²SCAN single point with band energies (20 atoms, 96 k-points, bands at 4 k-points): 14 s on 4 vCPUs (AMD EPYC).", "Our DFT code, r²SCAN DFPT Γ-point phonons, permittivity and Born charges with their ground state (20 atoms, 54 k-points, further k-points of its own for the field's response): 34 s on 16 vCPUs (AMD EPYC).", "pydefect, finite-size charge corrections, 63 runs: 1 to 4 s each on 4 vCPUs, summing to 2.3 min.", "Its runs, timed or not, include those on the perfect crystal, and the semilocal search for the defect's structures."]}}